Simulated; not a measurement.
{"formula": "K2CuSi4O10", "space_group": "P2_1/m", "property": "relaxed structure and formation energy", "method": {"name": "r²SCAN", "program": "dft", "known_error": "On oxides and halides in our tests, it missed measured formation enthalpies by 0.07 eV per atom and volumes by 1% on average. Its competing phases and elements may have used any of our builds. Put on one zero, their energies agreed within 0.13 meV per atom in nine of ten, but about one magnetic run in fifty ended in another state."}, "notes": ["A learned potential took the relaxation's first steps, and DFT finished it. No distortion of lower symmetry was looked for, except any that an order of spins or orbitals brings, so the crystal may be unstable against one.", "The hull is built from a list of measured and predicted phases of these elements, in the same method. Most of those were relaxed by a learned potential and then loosely by DFT, which in a few left the potential's cell as it was.", "In our tests the cohesive energies of 22 transition metals missed by 0.4 eV per atom on average, and a compound carries its elements' errors in proportion.", "A label such as K1 counts that element's sites, in the structure's order.", "The formation energy is relative to bcc K, fcc Cu, diamond Si and O₂ molecules.", "Our list of phases has no other structure of this formula, so none was compared.", "r²SCAN can choose the wrong magnetic order, or give one to a crystal that really has none."], "caution": "Some of these results are doubtful; see the notes after them.", "structure": {"cell": {"a": 11.042, "b": 8.249, "c": 11.295, "beta": 110.99}, "sites": [["K", "2e", 0.0226, 0.25, 0.4567], ["K", "2e", 0.4175, 0.25, 0.4129], ["K", "2e", 0.5366, 0.25, 0.0298], ["K", "2e", 0.9432, 0.25, 0.058], ["Cu", "4f", 0.2111, 0.5042, 0.7867], ["Si", "4f", 0.0963, 0.5561, 0.2616], ["Si", "4f", 0.2472, 0.059, 0.0875], ["Si", "4f", 0.2728, 0.5579, 0.5359], ["Si", "4f", 0.4866, 0.0655, 0.7507], ["O", "2e", 0.2062, 0.25, 0.0638], ["O", "2e", 0.5439, 0.25, 0.7681], ["O", "2e", 0.6909, 0.25, 0.4616], ["O", "2e", 0.9217, 0.25, 0.7264], ["O", "4f", 0.0298, 0.5429, 0.7504], ["O", "4f", 0.1403, 0.523, 0.1398], ["O", "4f", 0.1751, 0.5139, 0.605], ["O", "4f", 0.2188, 0.0031, 0.3881], ["O", "4f", 0.2501, 0.5341, 0.9668], ["O", "4f", 0.388, 0.0561, 0.2048], ["O", "4f", 0.3944, 0.0308, 0.8276], ["O", "4f", 0.4146, 0.0328, 0.5977]], "relaxed_in": "r²SCAN", "before_relaxation": {"source": "a measured one from the Crystallography Open Database", "space_group": "P2_1/m", "cell": {"a": 11.065, "b": 8.244, "c": 11.285, "beta": 110.94}, "sites": [["K", "2e", 0.0239, 0.25, 0.457], ["K", "2e", 0.4171, 0.25, 0.4139], ["K", "2e", 0.5295, 0.25, 0.0281], ["K", "2e", 0.9432, 0.25, 0.055], ["Cu", "4f", 0.2114, 0.5031, 0.788], ["Si", "4f", 0.0967, 0.5564, 0.2608], ["Si", "4f", 0.2492, 0.0594, 0.0896], ["Si", "4f", 0.2712, 0.559, 0.5357], ["Si", "4f", 0.4851, 0.0653, 0.7492], ["O", "2e", 0.2117, 0.25, 0.0659], ["O", "2e", 0.5409, 0.25, 0.7654], ["O", "2e", 0.6924, 0.25, 0.463], ["O", "2e", 0.9201, 0.25, 0.7291], ["O", "4f", 0.0311, 0.5391, 0.7523], ["O", "4f", 0.142, 0.5213, 0.1407], ["O", "4f", 0.1751, 0.515, 0.6061], ["O", "4f", 0.2162, 0.0019, 0.3884], ["O", "4f", 0.2517, 0.5319, 0.9681], ["O", "4f", 0.3891, 0.0548, 0.2066], ["O", "4f", 0.3941, 0.03, 0.8273], ["O", "4f", 0.4126, 0.0317, 0.5974]]}}, "values": {"formation_energy_eV_per_atom": -2.626, "energy_above_hull_meV_per_atom": 0, "cohesive_energy_eV_per_atom": 5.72, "band_gap_eV": 2.17, "gap_is_direct": true, "least_direct_gap_eV": 2.17, "density_g_per_cm3": 2.86, "volume_Å3_per_atom": 14.13, "magnetic_order": "antiferromagnetic", "kind_of_order_is_decided_in_this_method": false, "net_moment_μB_per_formula_unit": 0.0, "dimensions_of_bonding": 3, "is_polar": false, "nearest_neighbours_Å": {"Si–O": 1.58, "Cu–O": 1.92, "K–O": 2.69}, "neighbours": {"K1": "8 O (6 at 2.78 to 2.89 and 2 at 3.26 Å) [2 more O at 3.60 to 3.68 Å]", "K2": "9 O at 2.76 to 3.01 Å", "K3": "9 O (7 at 2.77 to 2.99 and 2 at 3.39 Å) and 2 Si at 3.36 Å [3 more O at 3.79 to 3.80 Å]", "K4": "9 O at 2.69 to 3.04 Å", "Cu": "4 O at 1.92 to 1.95 Å [CuO₄ square, angles 87 to 93°]", "Si1, Si2, Si3 and Si4": "4 O at 1.58 to 1.65 Å [SiO₄ tetrahedron, angles 104 to 115°]", "O1, O2 and O3": "2 Si at 1.63 Å (138 to 152° apart) and 1 K at 2.87 to 2.99 Å", "O4": "2 Si at 1.62 Å (160° apart)", "O5, O7, O9 and O11": "1 Si at 1.58 Å, 1 Cu at 1.92 to 1.95 Å (Si–O–Cu 128 to 141°) and 2 K at 2.69 to 2.94 Å", "O6, O8 and O12": "2 Si at 1.64 to 1.65 Å (123 to 147° apart) and 2 K at 2.76 to 3.26 Å", "O10": "2 Si at 1.64 Å (135° apart) and 2 K at 2.76 and 3.39 Å"}, "shortest_distances_of_other_pairs_Å": {"Si–Si": 2.9, "Cu–Si": 3.17, "K–Si": 3.34, "K–Cu": 3.47}, "lowest_mixture_of_other_formulas": [{"formula": "K2Si4O9", "space_group": "P6_3/m", "share_of_atoms": 0.882, "formation_energy_eV_per_atom": -2.862, "structure_is_from": "the Materials Project"}, {"formula": "CuO", "space_group": "C2/c", "share_of_atoms": 0.118, "formation_energy_eV_per_atom": -0.771, "structure_is_from": "the Materials Project"}], "energy_above_that_mixture_meV_per_atom": -9}, "measured": ["Measured at an unlisted temperature: a = 11.065 Å, b = 8.244 Å, c = 11.285 Å and β = 110.94° (Bulletin de Mineralogie 104, 387, 1981; COD 9009710). The relaxed volume is 0.1% smaller. In the measured cell, the relaxed fractional coordinates put every atom within 0.08 Å of its measured place.", "Measured: density 2.86 g/cm³ (single crystal, measured density).", "Measured: volume 14.14 Å³/atom (diffraction)."], "notes_on_the_results": {"notes": ["The lowest orders that were compared lie within 1 meV per magnetic atom of each other, so in this method the crystal would order only below about 10 K, if at all, unless other pairs of spins couple more strongly.", "Through its 4 O, Cu shares corners with 4 Si. Through its 4 O, each Si shares corners with 1 Cu and 3 Si (Si–O–Si 123 to 160°). That count leaves out K.", "The relaxed crystal is itself among the listed phases, one from the Materials Project, and the Materials Project or the COD lists a sample in its space group.", "The magnetic order is undecided, since the lowest states are too close to rank with confidence.", "The gap depends on the order: in r²SCAN and on the same k-points, another state, with a net moment of 0.5 μB per formula unit, has a gap that is 0.10 eV narrower.", "The band gap is direct, at the zone-boundary point k = (0.5, 0, −0.5). The conduction bands are as low at Γ, to within 0.01 eV. Here k is in the reciprocal axes of the conventional cell.", "Without a U, the gap in r²SCAN of a compound with moments on an open d shell can be several times too narrow."]}, "run_times": {"relaxation_and_ground_state": ["The learned potential PET-MAD, first guess at the structure, which DFT may not use (68 atoms): 29 s on 4 vCPUs (AMD EPYC).", "r²SCAN single point, 25 runs: from 10 s (68 atoms, 12 k-points, light settings) to 2.0 min (68 atoms, 48 k-points, spin-polarised) on 16 vCPUs (AMD EPYC), summing to 15 min.", "r²SCAN relaxation (68 atoms, 12 k-points, spin-polarised, 5 steps): 60 s on 16 vCPUs (AMD EPYC).", "r²SCAN single point with band energies, 2 runs (68 atoms, 48 k-points, spin-polarised): 3.0 min (bands at 49 k-points) and 3.0 min (bands at 36 k-points) on 16 vCPUs (AMD EPYC).", "Together these used 6.0 vCPU-hours."]}}